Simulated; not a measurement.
{"material": "amorphous Sr₀.₇Nb₀.₃O₁.₄₅ on GaN", "family": "amorphous insulators on GaN and silicon carbide", "design": {"channel": "GaN", "host": "Sr", "guest": "Nb", "share": 0.3, "nitrogen": 0}, "what": "one cell of amorphous Sr₀.₇Nb₀.₃O₁.₄₅", "formula": "Nb12Sr28O58", "method": "Quenched from the melt with the learned potential PET-MAD, which also gave the vibrations, and relaxed with its cell in r²SCAN (our DFT code). The gap with vibrations is from one snapshot, so its difference from the gap at rest is noisy. A gap is at Γ. It passes over one filled level for every 20 anions, and up to as many empty ones that are spread over fewer than ten atoms. The optical permittivity is from r²SCAN in VASP.", "check_against_measurements": {"summary": "Barriers for holes were compared with 18 photoemission values from three groups, mostly of simple oxides on GaN. A change of insulator within one group's values was 0.63 eV off, against 1.03 eV for predicting no change, but among the metal oxides alone it was hardly better than predicting no change. Barriers for electrons failed the same check (1.6 eV off, no better than no change), and oxynitrides, the interface's own dipole and the other properties are unchecked.", "properties": {"barrier for holes": {"bar": "missed, with an error in a change of 0.63 eV, where 0.5 was allowed and predicting no change gives 1.03", "least_change_taken_as_resolved": "0.65 eV"}}, "failed": {"barrier for electrons": "an error in a change of 1.63 eV, against a bar of 0.50 and 1.60 for predicting no change"}}, "known_limit": "Against 12 measured cases on GaN and SiC, ten of this method's conduction edges were within about 0.8 eV, as often high as low. MgO's was about 3 eV too low, and that of an oxide of Al and Ti 1.5 eV too high. So a change in the barrier for electrons between insulators was no better than predicting none.", "caveats": ["By our own rule, a cell is partly crystallised if its cations' strongest Bragg peak is over half a perfect crystal's. Glassy ones have 0.15 to 0.4 of it, and some lie between.", "The hybrid's gaps of these glasses can miss those of real films by about 2 eV either way. Silica's is 9.9 eV against a measured 8.9 (Afanas'ev and Stesmans, 2000), and MgO's barriers on GaN are 2.3 eV for holes and 0.1 for electrons, against a measured 1.2 and 2.8 (Supardan and colleagues, 2019)."], "quench_ps": 13.8, "partly_crystallised": false, "gap_ev": {"r2scan": 3.417, "hse06": 4.365, "dielectric_dependent_pbe0": 5.638, "dielectric_dependent_pbe0_with_vibrations": 5.533}, "cations": {"Nb": {"anions_around": 4.583, "median_bond_angstrom": 1.88}, "Sr": {"anions_around": 6.107, "median_bond_angstrom": 2.542}}, "largest_force_left_ev_angstrom": 0.024, "structure_from_learned_potential": {"lattice_angstrom": [[12.17, 0.0, 0.0], [0.0, 12.17, 0.0], [0.0, 0.0, 12.17]], "sites_fractional": [["Nb", 0.5113, 0.4352, 0.6242], ["O", 0.2281, 0.7594, 0.6749], ["O", 0.8837, 0.9724, 0.3178], ["Sr", 0.4066, 0.782, 0.7817], ["Nb", 0.4302, 0.3814, 0.2316], ["Sr", 0.8841, 0.8085, 0.004], ["Sr", 0.7038, 0.0411, 0.9636], ["Sr", 0.5495, 0.0208, 0.6161], ["O", 0.6392, 0.6716, 0.1929], ["O", 0.163, 0.2985, 0.0484], ["O", 0.3903, 0.7775, 0.073], ["Sr", 0.6406, 0.5134, 0.3556], ["O", 0.2025, 0.9693, 0.1302], ["Sr", 0.9362, 0.0146, 0.7418], ["O", 0.8011, 0.2711, 0.9897], ["Sr", 0.254, 0.5499, 0.7106], ["Sr", 0.7753, 0.2702, 0.5614], ["O", 0.4127, 0.3567, 0.0805], ["Nb", 0.1302, 0.4345, 0.9894], ["Sr", 0.0058, 0.124, 0.4046], ["O", 0.5666, 0.3225, 0.2639], ["O", 0.195, 0.5582, 0.0574], ["Sr", 0.9256, 0.5492, 0.8389], ["O", 0.3796, 0.9893, 0.7135], ["Sr", 0.0612, 0.2823, 0.6704], ["Nb", 0.0815, 0.7763, 0.7292], ["O", 0.5434, 0.5815, 0.6402], ["O", 0.7872, 0.6537, 0.729], ["Sr", 0.9041, 0.6288, 0.5606], ["Nb", 0.2743, 0.9811, 0.2664], ["Nb", 0.2511, 0.0308, 0.783], ["O", 0.0472, 0.7625, 0.8817], ["Sr", 0.3034, 0.2217, 0.5086], ["O", 0.6975, 0.8636, 0.6232], ["Nb", 0.5888, 0.7514, 0.4985], ["Nb", 0.8499, 0.2484, 0.8495], ["O", 0.0456, 0.3994, 0.2593], ["Sr", 0.7708, 0.7927, 0.2844], ["O", 0.5359, 0.1419, 0.9726], ["O", 0.054, 0.6255, 0.7013], ["Sr", 0.4092, 0.2682, 0.8904], ["O", 0.607, 0.8633, 0.3933], ["O", 0.414, 0.0203, 0.2204], ["O", 0.605, 0.3849, 0.5141], ["O", 0.3908, 0.591, 0.8437], ["Sr", 0.6255, 0.3034, 0.0716], ["Sr", 0.4625, 0.7597, 0.2529], ["O", 0.2872, 0.8479, 0.3367], ["O", 0.2164, 0.1508, 0.682], ["O", 0.5059, 0.6571, 0.4198], ["O", 0.8025, 0.8945, 0.8435], ["O", 0.1403, 0.4306, 0.8363], ["Sr", 0.092, 0.1091, 0.0124], ["O", 0.109, 0.2981, 0.4584], ["Sr", 0.5579, 0.1111, 0.3433], ["Nb", 0.7301, 0.7926, 0.7551], ["O", 0.6081, 0.5078, 0.0254], ["O", 0.9616, 0.8255, 0.6422], ["O", 0.601, 0.7723, 0.8278], ["O", 0.7646, 0.1382, 0.7894], ["O", 0.8774, 0.3097, 0.3829], ["O", 0.7632, 0.4666, 0.1851], ["O", 0.7302, 0.6803, 0.4649], ["O", 0.7785, 0.6355, 0.9547], ["O", 0.7511, 0.1456, 0.1711], ["Sr", 0.0255, 0.5799, 0.2031], ["O", 0.9495, 0.424, 0.5676], ["Nb", 0.7277, 0.5885, 0.0982], ["Nb", 0.8603, 0.0395, 0.1747], ["O", 0.9847, 0.5603, 0.3939], ["Sr", 0.2078, 0.7861, 0.0182], ["O", 0.992, 0.1884, 0.8445], ["Sr", 0.8057, 0.9749, 0.5016], ["O", 0.3357, 0.3077, 0.3247], ["O", 0.2739, 0.1219, 0.9082], ["O", 0.4822, 0.8202, 0.5919], ["Sr", 0.8878, 0.3163, 0.1715], ["O", 0.8643, 0.6775, 0.154], ["O", 0.9207, 0.0125, 0.0289], ["Sr", 0.4012, 0.992, 0.02], ["O", 0.7608, 0.9195, 0.131], ["O", 0.4186, 0.0647, 0.4774], ["O", 0.1989, 0.0809, 0.3563], ["O", 0.8494, 0.3722, 0.764], ["Sr", 0.6119, 0.5618, 0.8347], ["O", 0.5485, 0.3738, 0.7601], ["O", 0.9843, 0.4619, 0.0189], ["Nb", 0.9945, 0.4034, 0.4195], ["O", 0.6776, 0.1107, 0.4976], ["O", 0.9901, 0.1414, 0.1967], ["Sr", 0.3106, 0.9009, 0.5334], ["O", 0.9263, 0.1257, 0.5817], ["O", 0.4387, 0.5308, 0.2438], ["Sr", 0.169, 0.2571, 0.2436], ["O", 0.2813, 0.9032, 0.8871], ["O", 0.1196, 0.9497, 0.7463], ["Sr", 0.4114, 0.5794, 0.0368], ["O", 0.3606, 0.4041, 0.6054]]}, "structure_after_r2scan": {"lattice_angstrom": [[12.488, 0.116, -0.143], [0.116, 11.553, 0.019], [-0.143, 0.019, 12.398]], "sites_fractional": [["Nb", 0.4913, 0.4249, 0.637], ["O", 0.2241, 0.829, 0.6754], ["O", 0.8954, 0.934, 0.3339], ["Sr", 0.4188, 0.7771, 0.7533], ["Nb", 0.4099, 0.3818, 0.2126], ["Sr", 0.9035, 0.8062, 0.0215], ["Sr", 0.7168, 0.0516, 0.9934], ["Sr", 0.5612, 0.0655, 0.6319], ["O", 0.6379, 0.6826, 0.1521], ["O", 0.1553, 0.27, 0.0452], ["O", 0.3931, 0.7704, 0.0739], ["Sr", 0.652, 0.4527, 0.3579], ["O", 0.213, 0.9642, 0.117], ["Sr", 0.9051, 0.0278, 0.7513], ["O", 0.7878, 0.2539, 0.0022], ["Sr", 0.2384, 0.5423, 0.7182], ["Sr", 0.7842, 0.2739, 0.5765], ["O", 0.4099, 0.36, 0.0624], ["Nb", 0.1043, 0.4067, 0.9811], ["Sr", 0.046, 0.0732, 0.4467], ["O", 0.5372, 0.31, 0.2623], ["O", 0.1402, 0.5428, 0.0535], ["Sr", 0.945, 0.571, 0.8347], ["O", 0.3929, 0.9961, 0.7106], ["Sr", 0.0749, 0.2544, 0.6719], ["Nb", 0.0824, 0.8103, 0.7281], ["O", 0.5006, 0.5772, 0.676], ["O", 0.7963, 0.6744, 0.7275], ["Sr", 0.9163, 0.6481, 0.5674], ["Nb", 0.2847, 0.9675, 0.2496], ["Nb", 0.2494, 0.0224, 0.7505], ["O", 0.0437, 0.771, 0.8746], ["Sr", 0.2998, 0.2319, 0.4793], ["O", 0.7078, 0.9138, 0.6731], ["Nb", 0.6025, 0.7651, 0.4804], ["Nb", 0.8489, 0.2785, 0.8691], ["O", 0.0239, 0.3998, 0.2683], ["Sr", 0.7694, 0.7779, 0.279], ["O", 0.5365, 0.1276, 0.9788], ["O", 0.0705, 0.6487, 0.6931], ["Sr", 0.4094, 0.2503, 0.888], ["O", 0.5967, 0.8674, 0.3649], ["O", 0.422, 0.008, 0.2169], ["O", 0.5962, 0.385, 0.5384], ["O", 0.3263, 0.6335, 0.86], ["Sr", 0.6164, 0.3035, 0.075], ["Sr", 0.4657, 0.7418, 0.2485], ["O", 0.2983, 0.8322, 0.3286], ["O", 0.2019, 0.0792, 0.6039], ["O", 0.5584, 0.634, 0.4123], ["O", 0.8026, 0.8997, 0.8795], ["O", 0.1306, 0.4244, 0.8347], ["Sr", 0.1101, 0.0739, 0.9687], ["O", 0.095, 0.2848, 0.4562], ["Sr", 0.5711, 0.0968, 0.3447], ["Nb", 0.7275, 0.8061, 0.7822], ["O", 0.623, 0.4995, 0.9943], ["O", 0.9674, 0.8532, 0.6353], ["O", 0.5983, 0.7612, 0.8343], ["O", 0.7668, 0.1738, 0.7922], ["O", 0.8409, 0.365, 0.3965], ["O", 0.7318, 0.4498, 0.1766], ["O", 0.7537, 0.7482, 0.4891], ["O", 0.7917, 0.6394, 0.9509], ["O", 0.7583, 0.1344, 0.1942], ["Sr", 0.0427, 0.5894, 0.2269], ["O", 0.9593, 0.4182, 0.5818], ["Nb", 0.7308, 0.5835, 0.0845], ["Nb", 0.8765, 0.0293, 0.2055], ["O", 0.0032, 0.5671, 0.4141], ["Sr", 0.2237, 0.752, 0.9804], ["O", 0.9814, 0.2031, 0.8463], ["Sr", 0.8132, 0.9637, 0.5113], ["O", 0.3019, 0.3303, 0.2975], ["O", 0.2434, 0.1653, 0.8188], ["O", 0.503, 0.8256, 0.5759], ["Sr", 0.8736, 0.3117, 0.1836], ["O", 0.8655, 0.647, 0.1585], ["O", 0.9549, 0.0121, 0.0747], ["Sr", 0.4188, 0.9645, 0.0199], ["O", 0.7816, 0.9099, 0.1383], ["O", 0.44, 0.0933, 0.4817], ["O", 0.2208, 0.0716, 0.3461], ["O", 0.8199, 0.4122, 0.7879], ["Sr", 0.6611, 0.5362, 0.8127], ["O", 0.5294, 0.3499, 0.7651], ["O", 0.9559, 0.4072, 0.9824], ["Nb", 0.9845, 0.4046, 0.43], ["O", 0.6881, 0.1128, 0.5002], ["O", 0.9749, 0.1413, 0.2654], ["Sr", 0.3324, 0.9317, 0.5156], ["O", 0.9297, 0.1291, 0.5879], ["O", 0.4282, 0.537, 0.2204], ["Sr", 0.14, 0.2413, 0.2407], ["O", 0.2793, 0.9301, 0.8839], ["O", 0.0929, 0.9795, 0.781], ["Sr", 0.4448, 0.5848, 0.0116], ["O", 0.3466, 0.3915, 0.6086]]}, "run_times": ["r²SCAN and HSE06 on the channel's crystal in our DFT code (4 atoms): 11 s on 16 vCPUs (Intel Xeon).", "melt, quench and vibrations of the glass with PET-MAD, 6 runs (98 atoms): 1,514 to 1,613 s each on 4 vCPUs (AMD EPYC).", "r²SCAN relaxation of the glass in our DFT code, 6 runs (98 atoms): 319 to 792 s each on 16 vCPUs (AMD EPYC, Intel Xeon).", "levels of the glass in our DFT code, once with HSE06 and twice with dielectric-dependent PBE0, 6 runs (98 atoms): 214 to 408 s each on 16 vCPUs (AMD EPYC, Intel Xeon).", "melt and quench of the insulator on the channel with PET-MAD, 10 runs (275 atoms): 830 to 1,552 s each on 16 vCPUs (AMD EPYC, Intel Xeon).", "r²SCAN relaxation of the stack in our DFT code, 10 runs (365 atoms): 424 to 785 s each on 16 vCPUs (AMD EPYC, Intel Xeon)."]}